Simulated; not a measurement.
{"formula": "Rb2TbYO4", "space_group": "P-3m1", "property": "point defect", "of": {"defect": "Mg on Y's site"}, "method": {"name": "HSE06 supercell at one k-point, with the atoms held where r²SCAN left them after a search in PBEsol, and corrected for its size", "program": "VASP 6.6.1, with our DFT code for the band gap and the permittivities, and pydefect 0.10.1 for the correction", "known_error": "Only two deep acceptors' levels were checked, which were 0.06 and 0.13 eV deeper than measured; it binds localised holes less deeply than our study in r²SCAN, by up to 2 eV in the widest gaps."}, "notes": ["Charges from +1 to −1 were calculated, in a supercell of 72 atoms whose images lie 10.5 Å apart. There, at one mean-value k-point, away from Γ, VASP relaxed eleven defect structures with PBEsol, and then, with r²SCAN, the best at each charge that the defect held. A relaxation stops, often at its first step in the second functional, once it is predicted to gain under 4 meV more in the first or 8 meV in the second, and that gain is counted. One that runs out of steps may have up to 50 meV left. The size correction (after Kumagai and Oba) uses a static permittivity of 9.9 to 15.9 by axis.", "A real Tb ion may take a hole itself, and turn tetravalent, so a state or level that has holes on other atoms may not be real.", "This Mg has no valence electron left to give once the defect's charge is −1, so at +1 the further holes are on the host's atoms. Only the nearest neighbours are listed, so longer bonds may be left out.", "The remaining notes are on the crystal's structure and ground state.", "Tb is calculated as trivalent, with its 4f electrons held in the core, so their moment and levels are left out. Its PAW file is pslibrary's, regenerated with an added f projector that was set by agreement with VASP.", "Tb's filled 4f level can really lie above the anions' bands, and narrow the gap greatly.", "The gap in r²SCAN is usually too narrow, unless a real 4f level lies inside it."], "caution": "Some of these results are doubtful; see the notes after them.", "values": {"host_band_gap_eV": 5.31, "stable_charges": [1, -1], "further_charges_may_be_stable": true, "transition_levels": [{"charges": "+1/-1", "above_valence_band_eV": 1.03, "below_conduction_band_eV": 4.27}]}, "structure": {"cell": {"a": 3.489, "c": 13.017}, "sites": [["Rb", "2d", "1/3", "2/3", 0.2505], ["Tb", "1a", 0, 0, 0], ["Y", "1b", 0, 0, 0.5], ["O", "2d", "1/3", "2/3", 0.5877], ["O", "2d", "1/3", "2/3", 0.9112]], "relaxed_in": "r²SCAN", "starting_structure": "a calculated one from the Open Quantum Materials Database"}, "ground_state": {"method": "r²SCAN", "program": "our DFT code", "energy_above_hull_meV_per_atom": 0, "magnetic_order_without_4f_moments": "none"}, "notes_on_the_results": {"notes": ["VASP then ran HSE06 on four of the defect's structures and on the perfect cell, with the atoms held. Those are the states that were stable in r²SCAN or might become so, and the hybrid hasn't tested any other charge. The valence-band top is the perfect cell's highest level, moved by r²SCAN's step from its k-point to the true top, and the gap of 5.3 eV is HSE06's by our DFT code. The 4f electrons of Tb are held in the core, so any band edge, level or trapping that they would bring is left out.", "As the Fermi level rises through the gap, the defect's charge goes from +1 to −1. (+1/−1) lies 1.03 eV above the valence-band top and 4.27 eV below the conduction-band bottom. It takes more than one electron at once, but there the charge 0 lies 0.07 eV higher, so near that a negative U isn't shown.", "Counting from the valence-band top, the study from r²SCAN's energies, in the same gap, has (+1/0) unsettled at 0.47 eV; (0/−1) at 1.34 eV. That study's energy at a charge of 0 isn't plain r²SCAN's, whose self-interaction tends to spread a carrier. The trapped hole's energy is taken from its orbital, as calculated in the same structure without that carrier.", "At a charge of −1, it has 6 O at 2.30 to 2.35 Å, where Y had 6 O at 2.32 Å. At a charge of +1, it has 6 O at 2.04 to 2.44 Å, where Y had 6 O at 2.32 Å, and lies 0.4 Å off the site, and 2 O atoms have moved 0.8 Å towards the defect's site, and two O have formed a bond of 1.56 Å.", "At a charge of +1, HSE06 leaves a force of 0.7 eV/Å, net of any in the perfect cell, on an atom, so that state might gain up to some tenths of an eV by relaxing. With self-interaction taken out, the study in r²SCAN traps a hole 1.34 eV from the valence-band top, at a charge of 0. Methods can differ by half an eV or more on such a carrier, even on one structure.", "HSE06 often makes so wide a gap too narrow, by a few tenths of an eV or, in the widest, by over 2 eV, so levels may lie further from one edge or both than is given, and one just inside the true gap may be missed."]}, "run_times": {"this_property": ["Our DFT code, r²SCAN single point (8 atoms, 98 k-points): 7 s on 4 vCPUs (Intel Xeon).", "Our DFT code, HSE06 single point with band energies (8 atoms, 54 k-points, bands at 2 k-points): 17 s on 16 vCPUs (AMD EPYC).", "Our DFT code, r²SCAN single point with band energies (8 atoms, 225 k-points, bands at 4 k-points): 11 s on 4 vCPUs (Intel Xeon).", "Our DFT code, r²SCAN DFPT Γ-point phonons, permittivity and Born charges with their ground state (8 atoms, 98 k-points, 128-point k-mesh for the field's response in a reduced basis, 576-point k-mesh for the sum of the electric susceptibility): 57 s on 16 vCPUs (AMD EPYC).", "pydefect, finite-size charge corrections, 20 runs: 2 to 3 s each on 4 vCPUs, summing to 49 s.", "Its runs, timed or not, include those on the perfect crystal, and the semilocal search for the defect's structures."]}}